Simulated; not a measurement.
{"material": "amorphous Hf₆₈La₃₂ oxynitride with 49% N", "family": "amorphous high-κ oxides", "design": {"base": "Hf", "second": "La", "second_percent": 32, "third": null, "third_percent": 0, "fourth": null, "fourth_percent": 0, "nitrogen": 49}, "nominal_atomic_percent": {"Hf": 27.44, "La": 12.91, "N": 29.23, "O": 30.42}, "method": "One cell of this glass, which learned potentials quenched from the melt and DFT then relaxed. One cell's values scatter about the glass's. Springs kept the hot anions from pairing. So fast a quench leaves more disorder than a real glass has, and the composition may really crystallise or unmix. VASP then calculated the cells in r²SCAN+rVV10 at one k-point, without spin. A cell counts as relaxed if no force is over 0.15 eV/Å. A learned potential proposes how the ions follow a strain or a field, and directions in which it slides are pinned. That can leave one cell's modulus a fifth too high. The moduli are Voigt's averages, an upper bound. Neighbours are counted within 1.32 times the cation's usual distance to its three nearest anions, and their means are over the cations. The mean bond length averages each kind of bond's median. The formation energy is from the elements' crystals and molecules, whose runs had their own cutoff and k-meshes, with no correction. The electrons' responses are plain r²SCAN's. The spectrum is of independent electrons on a finer mesh, with the empty bands raised by HSE06's shift. Tauc's line is fitted where α is 30,000 to 200,000 per cm, and no gap is given where it ends well below the cells' lowest transitions. The index is at 633 nm, from ε∞ in a finite field, with that spectrum's dispersion.", "check_against_measurements": {"summary": "Against measurements on dense films and bulk glasses of oxides and oxynitrides, this method's mean error, and its root-mean-square error in a change, were: density 1% low and 5% (45 cases); Young's modulus 18% low and 21% (29 cases); index 1% high and 3% (34 cases); dielectric constant κ 3% low and 37% (76 cases); Tauc gap 13% low and 23% (31 cases, and 1 with no value). Over amorphous materials of all sorts, they were 1% high and 2% for 50 bond lengths, and 1% high and 13% for 53 coordination numbers. No formation energy or thermal conductivity was compared.", "properties": {"density": {"bar": "met", "least_change_taken_as_resolved": "12%"}, "Young's modulus": {"bar": "missed, with an error in a change of 21% (23% among films), against a bar of 11% and 64% for predicting no change", "least_change_taken_as_resolved": "26%"}, "refractive index": {"bar": "missed, with an error in a change of 4.1% among films, against a bar of 3.5% and 19% for predicting no change", "least_change_taken_as_resolved": "7%"}, "dielectric constant κ": {"bar": "missed, with an error in a change of 37% (45% among films), against a bar of 15% and 90% for predicting no change", "least_change_taken_as_resolved": "57%"}, "Tauc gap": {"bar": "missed, with an error in a change of 23%, against a bar of 9% and 39% for predicting no change", "least_change_taken_as_resolved": "26%"}, "mean bond length": {"bar": "missed, with an error in a change of 2.7% among films, against a bar of 2% and 22% for predicting no change", "least_change_taken_as_resolved": "4%"}, "mean coordination number": {"bar": "missed, with an error in a change of 13% (15% among films), against a bar of 10% and 69% for predicting no change", "least_change_taken_as_resolved": "17%"}}}, "known_limit": "In the comparison with measurements, five of nine films with much La or Zr had a calculated κ of 1.6 to 1.8 times the measured one, though two of LaLuO₃ had a third too little. So a rise in κ that comes from adding either may not be real.", "atoms_in_the_cell": {"Hf": 27, "La": 13, "N": 29, "O": 30}, "density_g_per_cm3": 8.367, "youngs_modulus_gpa": 94.624, "mean_coordination": 5.55, "mean_bond_length_angstrom": 2.245, "formation_energy_ev_per_atom": -2.691, "static_dielectric_constant": 22.656, "refractive_index": 2.402, "tauc_gap_ev": 3.026, "bulk_modulus_gpa": 101.655, "shear_modulus_gpa": 35.18, "electronic_dielectric_constant": 5.401, "hse06_gap_between_levels_at_gamma_ev": 3.19, "failures": [], "structure_from_the_learned_potential": {"cubic_cell_side_angstrom": 11.437, "positions_angstrom": {"Hf": [[5.309, 2.229, 0.328], [7.376, 7.11, 4.021], [7.867, 0.667, 11.258], [10.355, 4.691, 8.133], [2.39, 6.468, 9.452], [8.218, 3.204, 2.915], [0.373, 1.12, 8.251], [3.295, 0.832, 6.059], [9.512, 6.528, 10.586], [7.041, 5.642, 1.188], [9.957, 7.799, 2.296], [8.565, 2.116, 8.655], [1.971, 1.124, 0.179], [1.002, 3.972, 10.314], [5.193, 10.547, 11.196], [6.463, 4.361, 9.546], [2.657, 10.142, 9.424], [9.85, 3.025, 0.12], [4.658, 8.145, 2.013], [10.941, 6.427, 5.083], [5.183, 6.686, 7.331], [3.948, 4.93, 0.46], [5.727, 7.564, 10.302], [0.135, 8.466, 7.859], [8.368, 7.537, 7.296], [3.668, 2.01, 9.099], [7.109, 1.02, 5.195]], "La": [[4.75, 3.895, 3.61], [6.069, 10.077, 7.753], [10.713, 0.579, 2.3], [10.359, 9.981, 10.355], [10.914, 2.631, 5.288], [0.873, 4.533, 2.474], [7.557, 4.355, 6.235], [10.13, 9.976, 5.296], [7.404, 9.987, 2.348], [2.435, 4.268, 6.491], [1.439, 9.221, 1.434], [3.88, 0.342, 2.959], [2.953, 8.337, 5.176]], "N": [[9.609, 5.632, 6.463], [4.451, 3.521, 10.283], [7.047, 2.415, 10.291], [1.181, 5.082, 8.463], [9.238, 7.795, 4.489], [6.179, 0.439, 1.114], [0.53, 7.989, 5.931], [4.455, 9.247, 9.779], [6.713, 7.781, 8.462], [0.732, 4.701, 4.907], [5.07, 6.562, 0.78], [1.218, 10.739, 10.878], [1.684, 8.334, 9.108], [7.999, 7.281, 2.028], [5.783, 3.913, 1.393], [10.488, 2.626, 7.754], [1.704, 2.115, 9.565], [11.289, 10.509, 7.994], [0.378, 2.664, 0.563], [8.311, 4.133, 8.493], [2.034, 5.469, 11.211], [9.684, 1.285, 10.222], [3.864, 0.61, 10.608], [10.455, 4.665, 10.346], [4.413, 6.305, 9.305], [10.505, 7.88, 0.291], [9.906, 7.461, 8.79], [7.386, 5.994, 10.645], [5.855, 8.463, 3.59]], "O": [[2.855, 10.715, 4.818], [7.223, 5.003, 3.64], [5.798, 4.672, 7.667], [3.853, 9.93, 1.351], [8.161, 11.106, 4.265], [2.826, 7.931, 2.819], [3.962, 2.491, 7.185], [1.629, 0.152, 2.002], [10.931, 0.518, 4.465], [3.849, 5.986, 5.88], [9.03, 10.645, 0.748], [8.316, 9.424, 6.846], [6.396, 2.166, 3.664], [3.243, 11.401, 7.953], [8.511, 2.633, 4.916], [6.901, 10.866, 9.954], [3.163, 4.756, 2.311], [3.379, 2.178, 4.491], [6.157, 8.913, 0.567], [8.669, 1.823, 1.453], [8.756, 4.443, 1.281], [5.325, 0.25, 5.692], [11.242, 6.486, 2.983], [6.881, 6.623, 6.02], [10.281, 3.086, 3.042], [1.374, 1.581, 6.591], [10.834, 9.596, 2.76], [7.603, 1.198, 7.161], [4.532, 8.542, 6.806], [3.511, 2.069, 1.396]]}}, "structure_relaxed_by_dft": {"cubic_cell_side_angstrom": 11.423, "positions_angstrom": {"Hf": [[5.365, 2.242, 0.343], [7.389, 7.085, 4.008], [7.879, 0.636, 11.205], [10.333, 4.762, 8.121], [2.417, 6.492, 9.503], [8.144, 3.186, 2.872], [0.313, 1.128, 8.319], [3.253, 0.821, 6.061], [9.476, 6.502, 10.596], [7.009, 5.638, 1.181], [9.955, 7.795, 2.281], [8.562, 2.167, 8.649], [1.969, 1.15, 0.181], [0.998, 3.983, 10.293], [5.175, 10.52, 11.195], [6.443, 4.382, 9.486], [2.661, 10.15, 9.399], [9.846, 3.035, 0.148], [4.641, 8.106, 1.99], [10.941, 6.424, 5.056], [5.187, 6.664, 7.268], [3.917, 4.839, 0.554], [5.693, 7.528, 10.264], [0.15, 8.417, 7.869], [8.348, 7.546, 7.287], [3.703, 1.991, 9.09], [7.107, 1.004, 5.18]], "La": [[4.734, 3.942, 3.746], [6.004, 10.076, 7.74], [10.662, 0.582, 2.311], [10.386, 9.944, 10.355], [10.894, 2.629, 5.292], [0.87, 4.501, 2.475], [7.581, 4.344, 6.19], [10.149, 9.976, 5.31], [7.377, 9.951, 2.337], [2.424, 4.274, 6.55], [1.458, 9.267, 1.466], [3.883, 0.408, 2.964], [2.951, 8.314, 5.136]], "N": [[9.591, 5.644, 6.423], [4.489, 3.498, 10.281], [7.077, 2.428, 10.282], [1.175, 5.18, 8.481], [9.243, 7.807, 4.467], [6.195, 0.423, 1.094], [0.528, 7.974, 5.924], [4.415, 9.197, 9.786], [6.698, 7.763, 8.44], [0.732, 4.679, 4.934], [5.034, 6.49, 0.767], [1.201, 10.76, 10.85], [1.689, 8.341, 9.118], [7.999, 7.265, 2.005], [5.817, 3.881, 1.496], [10.494, 2.689, 7.764], [1.733, 2.148, 9.527], [11.291, 10.462, 7.97], [0.401, 2.69, 0.545], [8.305, 4.183, 8.473], [2.057, 5.438, 11.239], [9.722, 1.255, 10.172], [3.836, 0.578, 10.599], [10.428, 4.652, 10.347], [4.424, 6.264, 9.223], [10.523, 7.86, 0.281], [9.889, 7.383, 8.782], [7.351, 5.976, 10.621], [5.807, 8.382, 3.58]], "O": [[2.856, 10.698, 4.792], [7.234, 5.0, 3.655], [5.795, 4.638, 7.586], [3.865, 9.938, 1.391], [8.167, 11.093, 4.221], [2.801, 7.909, 2.798], [3.929, 2.492, 7.16], [1.622, 0.202, 1.996], [10.922, 0.527, 4.475], [3.862, 5.942, 5.819], [8.998, 10.61, 0.75], [8.304, 9.442, 6.857], [6.333, 2.16, 3.696], [3.388, 11.363, 7.936], [8.489, 2.616, 4.854], [6.855, 10.841, 9.924], [3.166, 4.751, 2.415], [3.331, 2.181, 4.497], [6.114, 8.856, 0.558], [8.627, 1.811, 1.412], [8.731, 4.441, 1.267], [5.315, 0.253, 5.667], [11.219, 6.451, 2.96], [6.887, 6.63, 5.999], [10.253, 3.065, 2.983], [1.343, 1.518, 6.642], [10.836, 9.595, 2.745], [7.59, 1.301, 7.128], [4.502, 8.512, 6.784], [3.509, 2.146, 1.352]]}}, "run_times": ["melt and quench on the learned potential PET-MAD-S 1.6 (with VASP's single points, to correct its pressure), 6 runs (97 to 99 atoms): 5,363 to 14,465 s each on 4 vCPUs (AMD EPYC, Intel Xeon).", "r²SCAN+rVV10 relaxation in VASP, 6 runs (97 to 99 atoms): 1,068 to 3,052 s each on 16 vCPUs (AMD EPYC, Intel Xeon).", "r²SCAN response to a field in VASP, 4 runs (97 to 99 atoms): 1,915 to 5,425 s each on 16 vCPUs (AMD EPYC, Intel Xeon).", "r²SCAN+rVV10 force constants in VASP, 4 runs (97 to 99 atoms): 941 to 6,915 s each on 16 vCPUs (AMD EPYC, Intel Xeon).", "r²SCAN+rVV10 elastic constants in VASP, 6 runs (97 to 99 atoms): 1,472 to 3,441 s each on 16 vCPUs (AMD EPYC, Intel Xeon).", "HSE06 levels in VASP, 4 runs (97 to 99 atoms): 484 to 951 s each on 16 vCPUs (AMD EPYC).", "r²SCAN optical spectrum in VASP, 4 runs (97 to 99 atoms): 1,220 to 1,842 s each on 16 vCPUs (AMD EPYC, Intel Xeon)."]}